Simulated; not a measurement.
{"formula": "NpH2Br8", "space_group": "C2/m", "property": "orbital make-up of the electronic states", "method": {"name": "r²SCAN+rVV10, with Löwdin's projections of the states", "program": "our DFT code", "known_error": "In our tests on 61 crystals, our DFT code and VASP agreed within 0.05 eV on a centre and 1 point on a share nine times in ten, but another choice of orbitals often changes a share by 10 to 60% of itself, and typically moves a centre by 0.1 eV, or by 0.3 for an early metal's d and 0.7 for a metal's p."}, "notes": ["Our DFT code projects the states on free atoms' orbitals, made orthogonal by Löwdin's method, and our own script averages over energy, so counts and shares are approximate.", "A shell's centre is the mean energy of the middle 80% of its filled states, over all its element's atoms, and its marks are the means around their 10% and 90% points. Its count includes its share of the bonds, so a formally empty shell has one too.", "Energies are from the valence-band top, and states are counted down to −12 eV, or −17 for Np 6d and Br 4p. A shell may have gaps between its marks, so its centre is a mean and needn't be a level. Weight in a distant band can pull a mark far out, and the centre too.", "In reality the 5f states of Np are much changed by spin–orbit coupling and by correlation, which are left out, so their figures are only a rough guide.", "The shares of the highest filled and the lowest empty state are means over any states that are degenerate with them. Those within 0.3 eV can differ, since a flatter band nearby can outweigh that state.", "The rest of the states lies in shells that aren't named, such as most elements' outer s, or in no orbital, as between the atoms. Most metals' empty p shells aren't projected on, so their neighbours' counts and shares take in part of that weight.", "The d shell of Np is wide enough to take in part of the neighbours' states, so its weight in the filled states can be too high.", "These states are calculated without spin–orbit coupling, which would split Br 4p.", "The remaining notes are on the crystal's structure and ground state.", "A partly filled 5f shell has several states in r²SCAN, and a calculation can end in one that is up to 0.1 eV per atom above the lowest, with another gap and another ranking of the magnetic orders.", "The ground state's moments on neptunium are the spins alone, without the orbital moments that spin–orbit coupling brings. The real moments on neptunium, and their order, may be quite different, or they may vanish.", "r²SCAN puts the filled 5f levels of neptunium too high and the empty ones too low, so the real gap may be much wider than r²SCAN's, as it was by 1.5 to 2 eV in our tests of three dioxides.", "r²SCAN+rVV10 can choose the wrong magnetic order, or give one to a crystal that really has none."], "caution": "The crystal's structure or ground state is in some doubt; see the notes after the results.", "structure": {"cell": {"a": 13.36, "b": 7.797, "c": 6.321, "beta": 89.69}, "sites": [["Np", "2a", 0, 0, 0], ["H", "4i", 0.2374, 0, 0.2989], ["Br", "4i", 0.1625, 0, 0.769], ["Br", "4i", 0.3442, 0, 0.2903], ["Br", "8j", 0.0784, 0.2373, 0.2413]], "relaxed_in": "r²SCAN+rVV10", "starting_structure": "a calculated one from the Open Quantum Materials Database"}, "values": {"filled_shells": {"Np 6d": {"electrons_per_atom": 2.6, "centre_eV": null, "lower_mark_eV": null, "upper_mark_eV": -1.7}, "Np 5f": {"electrons_per_atom": 3.9, "centre_eV": -1.16, "lower_mark_eV": -1.8, "upper_mark_eV": -0.6}, "H 1s": {"electrons_per_atom": 0.5, "centre_eV": -4.51, "lower_mark_eV": -4.6, "upper_mark_eV": -4.1}, "Br 4p": {"electrons_per_atom": 5.1, "centre_eV": -1.4, "lower_mark_eV": -3.2, "upper_mark_eV": -0.3}}, "shares_within_0.3_eV_of_the_valence_band_top_percent": {"Br 4p": 97, "Np 5f": 2, "the rest": 1}, "shares_within_0.3_eV_of_the_conduction_band_bottom_percent": {"Np 5f": 69, "Br 4p": 30, "the rest": 1}, "shares_of_the_highest_filled_state_percent": {"Br 4p": 99, "Np 6d": 1}, "shares_of_the_lowest_empty_state_percent": {"Np 5f": 58, "Br 4p": 40, "the rest": 2}}, "ground_state": {"method": "r²SCAN+rVV10", "program": "our DFT code", "energy_above_hull_meV_per_atom": 46, "magnetic_order": "antiferromagnetic"}, "notes_on_the_results": {"notes": ["Part of Np 6d lies far down, among the s bands, which pull its lower mark down to −13.9 eV, and can pull its centre too, which comes out at −4.29 eV, so neither is given as a value.", "The remaining notes are on the crystal's structure and ground state.", "The crystal's relaxation moved far from the starting structure."]}, "run_times": {"this_property": ["Our DFT code, r²SCAN+rVV10 single point with density of states (22 atoms, 36 k-points, 324-point k-mesh for the density of states, spin-polarised): 2.8 min on 16 vCPUs (Intel Xeon)."]}}